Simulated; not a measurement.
{"formula": "MnSnF4", "space_group": "C2", "property": "orbital make-up of the electronic states", "method": {"name": "r²SCAN+U+rVV10 (U = 1.7 eV on Mn), with Löwdin's projections of the states", "program": "our DFT code", "known_error": "In our tests on eleven compounds of Cr to Ni, VASP's U, which acts on other orbitals than our DFT code's, gave the d states 1 to 9 points more of the valence edge, in one made the lowest empty state another band's, and moved the d states' centre up by up to 0.4 eV and the anion's p down by up to 0.6 in the five where those were compared, while another choice of orbitals often changes a share by 10 to 60% of itself."}, "notes": ["Our DFT code projects the states on free atoms' orbitals, made orthogonal by Löwdin's method, and our own script averages over energy, so counts and shares are approximate.", "A shell's centre is the mean energy of the middle 80% of its filled states, over all its element's atoms, and its marks are the means around their 10% and 90% points. Its count includes its share of the bonds, so a formally empty shell has one too.", "What a shell has below the lowest energy that is counted, as in the 2s bands of N, O and F, is left out, so its count can be short.", "Energies are from the valence-band top, and states are counted down to −12 eV, or −17 for Sn 5s. A shell may have gaps between its marks, so its centre is a mean and needn't be a level. Weight in a distant band can pull a mark far out, and the centre too.", "The U lowers the filled states of the shell that it acts on and raises the empty ones, so these figures depend on its size.", "The shares of the highest filled and the lowest empty state are means over any states that are degenerate with them. Those within 0.3 eV can differ, since a flatter band nearby can outweigh that state.", "The rest of the states lies in shells that aren't named, such as most elements' outer s, or in no orbital, as between the atoms. Most metals' empty p shells aren't projected on, so their neighbours' counts and shares take in part of that weight.", "These states are calculated without spin–orbit coupling, which would split Sn 5p.", "The remaining notes are on the crystal's structure and ground state.", "In our tests on five chlorides and bromides, the gap in r²SCAN with a U was up to 1.5 eV too narrow. We have tested no fluoride, whose gap may be several eV too narrow.", "r²SCAN+U+rVV10 can choose the wrong magnetic order, or give one to a crystal that really has none."], "caution": "The crystal's structure or ground state is in some doubt; see the notes after the results.", "structure": {"cell": {"a": 13.244, "b": 5.507, "c": 5.222, "beta": 108.71}, "sites": [["Mn", "2a", 0, 0, 0], ["Mn", "2b", 0, 0.4553, 0.5], ["Sn", "4c", 0.2067, 0.5667, 0.2239], ["F", "4c", 0.0597, 0.7198, 0.296], ["F", "4c", 0.0808, 0.2432, 0.2954], ["F", "4c", 0.1328, 0.3985, 0.851], ["F", "4c", 0.1539, 0.8794, 0.9701]], "relaxed_in": "r²SCAN+U+rVV10 (U = 1.7 eV on Mn)", "starting_structure": "a calculated one from the Alexandria database"}, "values": {"filled_shells": {"Mn 3d": {"electrons_per_atom": 5.1, "centre_eV": -1.76, "lower_mark_eV": -5.2, "upper_mark_eV": -0.2}, "Sn 5s": {"electrons_per_atom": 1.7, "centre_eV": -3.63, "lower_mark_eV": -7.5, "upper_mark_eV": -0.5}, "Sn 5p": {"electrons_per_atom": 0.9, "centre_eV": -3.91, "lower_mark_eV": -5.9, "upper_mark_eV": -0.8}, "F 2p": {"electrons_per_atom": 5.7, "centre_eV": -4.47, "lower_mark_eV": -6.2, "upper_mark_eV": -2.8}}, "shares_within_0.3_eV_of_the_valence_band_top_percent": {"Mn 3d": 62, "F 2p": 27, "Sn 5s": 6, "Sn 5p": 2, "the rest": 2}, "shares_within_0.3_eV_of_the_conduction_band_bottom_percent": {"Sn 5p": 71, "F 2p": 10, "Mn 3d": 3, "Sn 5s": 2, "the rest": 15}, "shares_of_the_highest_filled_state_percent": {"Mn 3d": 51, "F 2p": 29, "Sn 5s": 15, "Sn 5p": 3, "the rest": 1}, "shares_of_the_lowest_empty_state_percent": {"Sn 5p": 58, "F 2p": 3, "Mn 3d": 2, "the rest": 37}}, "ground_state": {"method": "r²SCAN+U+rVV10", "program": "our DFT code", "energy_above_hull_meV_per_atom": 37, "magnetic_order": "ferrimagnetic"}, "notes_on_the_results": {"notes": ["The remaining notes are on the crystal's structure and ground state.", "Another structure of this formula, one from Alexandria in space group P-1, lies 23 meV per atom below the crystal.", "Its opposed Mn moments are equal, as in an antiferromagnet, and it counts as ferrimagnetic only because no symmetry relates their sites."]}, "run_times": {"this_property": ["Our DFT code, r²SCAN+U+rVV10 single point with density of states (12 atoms, 5×5×5 k-mesh, 11×11×11 k-mesh for the density of states, spin-polarised): 1.8 min on 16 vCPUs (AMD EPYC)."]}}